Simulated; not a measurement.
{"formula": "CsCmS4", "space_group": "P4/nbm", "property": "electric field gradients and quadrupole couplings", "method": {"name": "r²SCAN+rVV10", "program": "dft", "known_error": "In our tests on 74 crystals, none a known magnet or with a U, 83 quadrupole couplings lay typically 10% from the measured ones, but small ones can be far off, and in four salts with nearly degenerate d orbitals Fe's Mössbauer splittings were mostly 1.6 to 3 times too large."}, "notes": ["The gradients are for atoms at rest. Vzz is the tensor's principal value of largest size. A coupling is the size of eQVzz/h, for the isotope's tabulated quadrupole moment Q (Stone, IAEA, INDC(NDS)-0833, 2021).", "Spin–orbit coupling is left out, which can move the gradients at and beside Cm. In our tests it moved some heavy elements' by next to nothing, and Bi's in Bi₂Se₃ by over half.", "The gradients are those of the magnetic state, whose order, uneven filling of the orbitals or slight distortion can give a site a gradient or an asymmetry that the structure's symmetry forbids. Where it makes a site's atoms differ, the largest is given. An NQR line leaves out the hyperfine field of that order, which would split it.", "The remaining notes are on the crystal's structure and ground state.", "Nearly all the compounds of Cm from which the hull is built are copies of like elements' compounds, so a missing competing phase is likelier than usual.", "The gap in r²SCAN+rVV10 is typically 20 to 30% too narrow, by our tests.", "r²SCAN+rVV10 can choose the wrong magnetic order, or give one to a crystal that really has none."], "structure": {"origin_choice": 2, "cell": {"a": 6.015, "c": 8.611}, "sites": [["Cs", "2a", 0.25, 0.25, 0], ["Cm", "2b", 0.25, 0.25, 0.5], ["S", "8m", 0.1263, 0.8737, 0.3087]], "relaxed_in": "r²SCAN+rVV10", "starting_structure": "a guess, made by putting other elements into another crystal's structure, with its cell estimated from like compounds, by learned potentials and a fit to DFT's volumes"}, "values": {"sites": {"Cs": {"Vzz_1e21_V_per_m2": -12.4, "asymmetry": 0.0, "isotope": "133Cs", "quadrupole_coupling_size_MHz": 1.03, "highest_NQR_line_MHz": 0.221}, "Cm": {"Vzz_1e21_V_per_m2": null}, "S": {"Vzz_1e21_V_per_m2": 25.6, "asymmetry": 0.05, "Vzz_axis": "at right angles to c (towards a neighbouring S)", "isotope": "33S", "quadrupole_coupling_size_MHz": 43.0, "highest_NQR_line_MHz": 21.5}}}, "ground_state": {"method": "r²SCAN+rVV10", "program": "dft", "energy_above_hull_meV_per_atom": 9, "magnetic_order": "antiferromagnetic"}, "notes_on_the_results": {"notes": ["In 10²¹ V/m², Vzz comes out as +7.55 (asymmetry 0.00) at Cm. That isn't given as a value, since the f shell may be partly filled, and this calculation can't be relied on for which of its orbitals are filled.", "Among the atoms of S, Vzz lies along 2 different directions.", "By Löwdin's projections, S's p orbital along the axis of Vzz holds 1.04 electrons, and the two across it 1.68 each on average. These counts move charge from anions to cations, so they compare only between sites with like neighbours, and to about 0.03 electron. In our tests such counts followed large changes of a gradient, but not always those of about 10%."]}, "run_times": {"this_property": ["r²SCAN+rVV10 single point with electric field gradients (12 atoms, 108 k-points, spin-polarised): 91 s on 4 vCPUs (Intel Xeon).", "r²SCAN+rVV10 single point (12 atoms, 108 k-points, spin-polarised): 1.7 min on 4 vCPUs (Intel Xeon).", "Together these used 13 vCPU-minutes."]}}